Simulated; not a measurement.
{"formula": "Sc6Fe2Ag", "space_group": "Immm", "property": "orbital make-up of the electronic states", "method": {"name": "r²SCAN, with Löwdin's projections of the states", "program": "our DFT code", "known_error": "In our tests on 61 crystals, our DFT code and VASP agreed within 0.05 eV on a centre and 1 point on a share nine times in ten, but another choice of orbitals often changes a share by 10 to 60% of itself, and typically moves a centre by 0.1 eV, or by 0.3 for an early metal's d and 0.7 for a metal's p."}, "notes": ["Our DFT code projects the states on free atoms' orbitals, made orthogonal by Löwdin's method, and our own script averages over energy, so counts and shares are approximate.", "A shell's centre is the mean energy of the middle 80% of its filled states, over all its element's atoms, and its marks are the means around their 10% and 90% points. Its count includes its share of the bonds, so a formally empty shell has one too.", "Energies are from the Fermi level, and states are counted down to −12 eV, or −17 for Sc 3d. A shell may have gaps between its marks, so its centre is a mean and needn't be a level. Weight in a distant band can pull a mark far out, and the centre too.", "Densities of states are of both spins, and are converged to about 5%, except beside narrow peaks and in dips. Those at the Fermi level are averaged over about 0.1 eV, so beside a steep edge they take in its tail.", "The rest of the states lies in shells that aren't named, such as most elements' outer s, or in no orbital, as between the atoms. Most metals' empty p shells aren't projected on, so their neighbours' counts and shares take in part of that weight.", "The d shell of Sc is wide enough to take in part of the neighbours' states, so its weight in the filled states and at the Fermi level can be too high.", "The remaining notes are on the crystal's structure and ground state.", "r²SCAN puts the magnetic metals Cr, Fe and Co too low in energy beside many of their compounds, so one that has been made can seem unstable, most of all where that element is among its competing phases.", "r²SCAN can give a metal moments that are too large, or that the real one lacks, and can choose the wrong order."], "structure": {"cell": {"a": 8.979, "b": 8.809, "c": 9.292}, "sites": [["Sc", "8l", 0, 0.2952, 0.2415], ["Sc", "8m", 0.2049, 0, 0.1823], ["Sc", "8n", 0.28, 0.3157, 0], ["Fe", "4g", 0, 0.1296, 0], ["Fe", "4i", 0, 0, 0.3825], ["Ag", "2b", 0, 0.5, 0.5], ["Ag", "2d", 0.5, 0, 0.5]], "relaxed_in": "r²SCAN", "starting_structure": "a calculated one from the Alexandria database"}, "values": {"filled_shells": {"Sc 3d": {"electrons_per_atom": 1.9, "centre_eV": -1.28, "lower_mark_eV": -3.3, "upper_mark_eV": -0.2}, "Fe 3d": {"electrons_per_atom": 6.9, "centre_eV": -2.28, "lower_mark_eV": -3.5, "upper_mark_eV": -0.8}, "Ag 4d": {"electrons_per_atom": 9.7, "centre_eV": -5.19, "lower_mark_eV": -5.4, "upper_mark_eV": -4.9}}, "states_at_the_fermi_level_per_eV_per_atom": 1.05, "mean_states_per_eV_per_atom_in_ranges_from_the_fermi_level": {"−1.5 to 0 eV": 0.96, "−0.3 to 0 eV": 1.02, "0 to 0.3 eV": 0.99, "0 to 1.5 eV": 1.27}, "shares_at_the_fermi_level_percent": {"Sc 3d": 64, "Fe 3d": 16, "Ag 4d": 1, "the rest": 19}, "states_at_the_fermi_level_per_eV_per_atom_of_its_element": {"Sc 3d": 1.01, "Fe 3d": 0.74, "Ag 4d": 0.056}}, "ground_state": {"method": "r²SCAN", "program": "our DFT code", "energy_above_hull_meV_per_atom": 67, "magnetic_order": "ferrimagnetic"}, "notes_on_the_results": {"notes": ["Within 1.5 eV of the Fermi level the density of states, per eV and atom and averaged over about 0.1 eV, is highest (1.82) at +1.15 eV. Within 1.5 eV of the Fermi level it is lowest (0.74) at the lower end of that range."]}, "run_times": {"this_property": ["Our DFT code, r²SCAN single point with density of states (18 atoms, 6×6×6 k-mesh, 11×11×11 k-mesh for the density of states, spin-polarised): 3.0 min on 16 vCPUs (Intel Xeon)."]}}